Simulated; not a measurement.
{"reaction": "Sb(NMe2) → Sb + NMe2", "what": "Loss of NMe2 from (dimethylamido)antimony as a radical, in the gas", "ligands": {"NMe2": "dimethylamido"}, "about": "Each species is calculated as one uncharged molecule in vacuum, in its lowest form found, whatever its form in a real solid, liquid or vapour. Molecules are chosen to fill series, and some have never been made.", "series": ["Loss of NMe2 from M(NMe2) as a radical, in the gas", "Loss of X from SbX as a radical, in the gas", "Loss of NMe2 from Sb(NMe2)ₙ as a radical, in the gas"], "method": {"program": "The DFT code, in Gaussian basis sets, with all electrons and scalar relativity (X2C).", "structures": "Shapes, conformers and spins were searched with the learned potential OrbMol-v2. The lowest few of each spin were then relaxed in PBE0-D3(BJ), which also gave the harmonic vibrations. That used x2c-TZVPPall on C and H, and the energies' basis on other atoms.", "energies": "Single points on those structures, each with a search for lower electronic states, in x2c-TZVPPall (quadruple zeta from K on) with added diffuse functions, and with no counterpoise correction. Open shells are unrestricted, and so is a singlet where that lowers it. Each species has the spin that is lowest in ωB97M-V, which is the main method. ωB97M(2) is a double hybrid.", "CCSD(T)": "On restricted Hartree–Fock orbitals, in x2c-TZVPPall, plus MP2's change on going to x2c-QZVPPall with added diffuse functions. Hf to Hg instead have cc-pwCVTZ-PP and cc-pwCVQZ-PP, with core potentials. The valence is correlated, with any shells just under it, and the rest is frozen. It isn't extrapolated to a complete basis.", "thermal_terms": "An ideal gas at 1 bar, of rigid rotors with PBE0-D3(BJ)'s unscaled harmonic vibrations. The entropy of modes under about 100 cm⁻¹ is damped by Grimme's formula. Only one conformer counts, so entropies and free energies of floppy molecules are rough. All the methods share these terms, and the spin–orbit shift.", "charges_and_bond_orders": "Intrinsic charges and spin populations come from the DFT code's own form of intrinsic atomic orbitals, and bond orders are Wiberg–Mayer indices in similar orbitals.", "spin_orbit_coupling": "Its shift is that of self-consistent two-component PBE0, in a triple-zeta basis with spin–orbit core potentials on heavy atoms. A light degenerate radical has its first-order lowering instead, and a free F, Cl or Br atom has its hydride's shift plus that lowering (an atom's from the DFT code's built-in PBE atom)."}, "check_against_measurements": "This reaction counts as unchecked, as the check had too few cases like it. On 36 measured main-group bond enthalpies (nearly all to H, halogens or alkyls, and none of them to Ga or In), ωB97M-V is off by a mean of 10 kJ/mol (3.1%), and passes the marks that were set beforehand.", "check_of_the_search": "Of 139 random reactions that were searched again, with 2.5 times the effort and other random starts, 0 of 263 species and 2 of 32 saddles came out over 4 kJ/mol lower. The largest fall in a barrier was 41 kJ/mol (13%). The reaction enthalpies moved by a mean of 0.1 kJ/mol (0.04%). That leaves out 1 whose repeat hadn't ended.", "doubts": ["Some of these results are doubtful; see the notes after them."], "products_less_reactants": {"enthalpy_at_298_K_kJ_per_mol": {"ωB97M-V": 184.5, "PBE0-D3(BJ)": 183.2, "r²SCAN-D4": 175.1, "ωB97M(2)": 189.8, "CCSD(T)": 179.0}, "agreement": "The 5 values agree on its sign. They span 15 kJ/mol, or 8% of ωB97M-V's.", "its_parts_kJ_per_mol": {"ωB97M-V electronic energy": 189.7, "spin–orbit shift": 1.3, "PBE0-D3(BJ) zero-point energy": -9.5, "heating to 298 K": 3.0}, "PBE0-D3(BJ)_entropy_at_298_K_J_per_mol_K": 119, "ωB97M-V_Gibbs_energy_at_1_bar_kJ_per_mol": {"298 K": 149, "500 K": 125, "700 K": 101}, "D3(BJ)_dispersion's_part_of_PBE0's_value_kJ_per_mol": 9.4}, "the_broken_bond_in_PBE0-D3(BJ)": {"ligand": "NMe2", "distances_Å": {"Sb–N": 2.015}, "bond_order": 1.06, "relaxed_force_constant_N_per_m": 286, "ligand's_intrinsic_charge_e": -0.26, "ligand's_Bader_charge_e": -0.47, "electronic_energy_to_part_the_unrelaxed_fragments_kJ_per_mol": 189, "their_relaxation_afterwards_kJ_per_mol": {"the rest": 0, "the ligand": -2}}, "ceilings_on_the_rate": {"method": "A rough ceiling, as no path was searched: the equilibrium constant, times the rate at which the two products would rejoin if every collision of hard spheres 5 Å across did so, and at most kT/h. A barrier to rejoining, a change of spin or the need to line up makes the real rate lower, perhaps by powers of ten. It's the forward rate alone, in the high-pressure limit, so a small molecule at a reactor's pressure can be far slower, and a surface far faster. The rates aren't checked against measurements, and an error of 10 kJ/mol changes one 8-fold at 300 °C. The methods share their entropies, whose error can be tenfold too, and isn't in the spread.", "200 °C": {"log10_of_the_rate_per_s": {"ωB97M-V": -4.3, "PBE0-D3(BJ)": -4.2, "r²SCAN-D4": -3.3, "ωB97M(2)": -4.9, "CCSD(T)": -3.7}, "spread_across_methods_in_powers_of_ten": 1.6, "in_ωB97M-V": {"set_by": "the products' parting", "ΔH_kJ_per_mol": 185, "log10_of_the_prefactor_of_exp(−ΔH/RT)_per_s": 16.1}}, "300 °C": {"log10_of_the_rate_per_s": {"ωB97M-V": -0.8, "PBE0-D3(BJ)": -0.7, "r²SCAN-D4": 0.0, "ωB97M(2)": -1.3, "CCSD(T)": -0.3}, "spread_across_methods_in_powers_of_ten": 1.3, "in_ωB97M-V": {"set_by": "the products' parting", "ΔH_kJ_per_mol": 185, "log10_of_the_prefactor_of_exp(−ΔH/RT)_per_s": 16.0}}, "400 °C": {"log10_of_the_rate_per_s": {"ωB97M-V": 1.6, "PBE0-D3(BJ)": 1.7, "r²SCAN-D4": 2.4, "ωB97M(2)": 1.2, "CCSD(T)": 2.1}, "spread_across_methods_in_powers_of_ten": 1.1, "in_ωB97M-V": {"set_by": "the products' parting", "ΔH_kJ_per_mol": 185, "log10_of_the_prefactor_of_exp(−ΔH/RT)_per_s": 16.0}}}, "species": [{"species": "Sb(NMe2)", "name": "(dimethylamido)antimony", "formula": "C2H6NSb", "spin": "triplet", "⟨S²⟩_in_ωB97M-V": 2.006, "spins_tried": ["singlet", "triplet"], "electronic_energies_of_other_low_spins_over_this_one_kJ_per_mol": {"broken-symmetry singlet (a mixture of spins, with ⟨S²⟩ = 0.74 in ωB97M-V)": {"ωB97M-V": 6.9, "PBE0-D3(BJ)": 11.1, "r²SCAN-D4": 11.1, "ωB97M(2)": 7.3}}, "starts_relaxed": {"by the learned potential": 34, "by DFT, until clearly higher": 2}, "in_PBE0-D3(BJ)": {"bonds_to_the_centre": [{"ligand": "NMe2", "count": 1, "distances_Å": {"Sb–N": 2.015}, "bond_order": 1.06, "relaxed_force_constant_N_per_m": 286, "ligand's_intrinsic_charge_e": -0.26}], "centre's_charge_e": {"intrinsic": 0.26, "Bader": 0.47}, "centre's_intrinsic_spin_population": 1.8, "dipole_moment_D": 1.06, "highest_filled_level_eV": -4.98, "orbital_gap_eV": 2.49, "zero_point_energy_kJ_per_mol": 212.2, "entropy_at_298_K_J_per_mol_K": 341, "strongest_harmonic_infrared_bands_[cm⁻¹,km/mol]": [[995, 94], [1239, 44], [2974, 222], [3020, 92], [3110, 26]], "atoms_Å": "Sb 0.000 0.000 0.000; C -2.981 -0.538 -0.038; N -1.726 -0.856 0.589; C -1.857 -1.479 1.879; H -2.820 -0.101 -1.025; H -3.572 0.175 0.555; H -3.588 -1.443 -0.168; H -2.433 -2.410 1.801; H -0.876 -1.729 2.288; H -2.371 -0.831 2.604"}}, {"species": "Sb", "name": "antimony atom", "formula": "Sb", "spin": "quartet", "⟨S²⟩_in_ωB97M-V": 3.751, "spins_tried": ["doublet", "quartet"], "electronic_energies_of_other_low_spins_over_this_one_kJ_per_mol": {"broken-symmetry doublet (a mixture of spins, with ⟨S²⟩ = 1.76 in ωB97M-V)": {"ωB97M-V": 51.6, "PBE0-D3(BJ)": 58.2, "r²SCAN-D4": 51.8, "ωB97M(2)": 62.8}}, "in_PBE0-D3(BJ)": {"centre's_intrinsic_spin_population": 3.0, "dipole_moment_D": 0.0, "highest_filled_level_eV": -6.52, "orbital_gap_eV": 3.9, "zero_point_energy_kJ_per_mol": 0.0, "entropy_at_298_K_J_per_mol_K": 180, "atoms_Å": "Sb 0.000 0.000 0.000"}}, {"species": "NMe2", "name": "dimethylaminyl radical", "formula": "C2H6N", "smiles": "C[N]C", "spin": "doublet", "⟨S²⟩_in_ωB97M-V": 0.754}], "notes_on_the_results": {"doubts": ["In ωB97M-V the broken-symmetry singlet (a mixture of spins, with ⟨S²⟩ = 0.74 in ωB97M-V) of Sb(NMe2) is only 7 kJ/mol higher, which is too little to be sure of its spin."]}, "run_times": ["search over shapes, conformers and spins, with the learned potential OrbMol-v2, 2 runs (9 to 10 atoms): 11 to 24 s each on 4 vCPUs (AMD EPYC).", "PBE0-D3(BJ) relaxations and vibrations, in the DFT code, 3 runs (1 to 10 atoms): 16 to 409 s each on 4 vCPUs (AMD EPYC).", "single points in four functionals, with PBE0's charges and bond orders, in the DFT code, 5 runs (1 to 10 atoms): 14 to 210 s each on 4 vCPUs (AMD EPYC).", "PBE0 single points without and with spin–orbit coupling, in the DFT code, 3 runs (1 to 10 atoms): 7 to 43 s each on 4 vCPUs (AMD EPYC).", "CCSD(T) in a triple-zeta basis, and MP2 in a quadruple-zeta one, in the DFT code (10 atoms): 113 s on 16 vCPUs (AMD EPYC).", "CCSD(T) in a triple-zeta basis, and MP2 in a quadruple-zeta one, in the DFT code (1 atoms): 8 s on 4 vCPUs (AMD EPYC).", "CCSD(T) in a triple-zeta basis, and MP2 in a quadruple-zeta one, in the DFT code (9 atoms): 28 s on 8 vCPUs (AMD EPYC).", "PBE0-D3(BJ) single points of the two unrelaxed fragments, in the DFT code (1 atoms): 7 s on 4 vCPUs (AMD EPYC)."]}